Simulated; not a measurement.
{"formula": "V3Au2", "space_group": "I4/mmm", "property": "Bader charges", "method": {"name": "r²SCAN, with Bader's analysis of the density", "program": "our DFT code", "known_error": "In our tests on over 100 crystals, our DFT code's and VASP's mean charges of an element differed by 0.01 e in the median, and by about 0.3 e at most, in perchlorates, where our DFT code's match a calculation with all the electrons."}, "notes": ["Sites are numbered by element in the order of the structure's list, and are given only where an element's atoms differ by 0.05 e or more.", "A Bader charge is not an oxidation state: in a salt it's usually smaller, and in an alloy it also counts how the atoms share the space.", "Our own script averages the atoms' charges, and gives any maximum of the density on a bond between two like atoms of a non-metal or metalloid to those atoms.", "Electrons between the atoms, as in an electride, count as an atom's unless the density has a maximum there.", "The values leave out spin–orbit coupling.", "The remaining notes are on the crystal's structure and ground state.", "r²SCAN can give a metal moments that are too large, or that the real one lacks, and can choose the wrong order."], "values": {"mean_charges_e": {"V": 0.48, "Au": -0.71}, "charges_of_unlike_sites_e": {"V1": 0.27, "V2": 0.58}, "mean_basin_volumes_Å3": {"V": 12.2, "Au": 19.7}}, "structure": {"cell": {"a": 3.114, "c": 15.664}, "sites": [["V", "2a", 0, 0, 0], ["V", "4e", 0, 0, 0.4126], ["Au", "4e", 0, 0, 0.1897]], "relaxed_in": "r²SCAN", "starting_structure": "a calculated one from the Open Quantum Materials Database"}, "ground_state": {"method": "r²SCAN", "program": "our DFT code", "energy_above_hull_meV_per_atom": 16, "magnetic_order": "antiferromagnetic"}, "run_times": {"this_property": ["Our DFT code, r²SCAN single point with Bader charges (10 atoms, 576 k-points, spin-polarised): 32 s on 16 vCPUs (AMD EPYC)."]}}